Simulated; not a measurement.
{"formula": "TaW2", "space_group": "Cmcm", "property": "relaxed structure and formation energy", "method": {"name": "r²SCAN", "program": "dft", "known_error": "On alloys and other crystals with few anions or none in our tests, it missed measured formation enthalpies by 0.05 eV per atom and volumes by 1.5% on average. Its competing phases and elements may have used any of our builds. Put on one zero, their energies agreed within 0.13 meV per atom in nine of ten, but about one magnetic run in fifty ended in another state."}, "notes": ["A learned potential took the relaxation's first steps, and DFT finished it. No distortion of lower symmetry was looked for, except any that an order of spins or orbitals brings, so the crystal may be unstable against one.", "The values with spin–orbit coupling rest on a further run, with no atom moved. All the others leave it out.", "The hull is built from a list of measured and predicted phases of these elements, in the same method. Most of those were relaxed by a learned potential and then loosely by DFT, which in a few left the potential's cell as it was.", "In our tests the cohesive energies of 22 transition metals missed by 0.4 eV per atom on average, and a compound carries its elements' errors in proportion.", "The states at the Fermi level are averaged over about 0.1 eV.", "A label such as W1 counts that element's sites, in the structure's order.", "The formation energy is relative to bcc Ta and bcc W."], "structure": {"cell": {"a": 3.203, "b": 13.646, "c": 4.526}, "sites": [["Ta", "4c", 0, 0.0829, 0.25], ["W", "4c", 0, 0.4134, 0.25], ["W", "4c", 0, 0.753, 0.25]], "relaxed_in": "r²SCAN", "before_relaxation": {"source": "a calculated one from the Alexandria database", "space_group": "Cmcm", "cell": {"a": 3.22, "b": 13.707, "c": 4.551}, "sites": [["Ta", "4c", 0, 0.0829, 0.25], ["W", "4c", 0, 0.4135, 0.25], ["W", "4c", 0, 0.7529, 0.25]]}}, "values": {"formation_energy_eV_per_atom": -0.113, "energy_above_hull_meV_per_atom": 6, "cohesive_energy_eV_per_atom": 8.08, "band_gap_eV": 0.0, "states_at_fermi_level_per_eV_per_atom": 0.39, "unenhanced_sommerfeld_coefficient_mJ_per_K2_per_mol_of_atoms": 0.92, "density_g_per_cm3": 18.42, "volume_Å3_per_atom": 16.49, "magnetic_order": "none", "formation_energy_with_spin_orbit_eV_per_atom": -0.109, "band_gap_with_spin_orbit_eV": 0.0, "states_at_fermi_level_with_spin_orbit_per_eV_per_atom": 0.4, "dimensions_of_bonding": 3, "is_polar": false, "nearest_neighbours_Å": {"W–W": 2.71, "Ta–W": 2.77}, "neighbours": {"Ta": "10 W (8 at 2.77 to 2.82 and 2 at 3.18 Å) and 4 Ta at 3.20 Å", "W1": "8 W (2 at 2.71 and 6 at 3.20 to 3.27 Å) and 6 Ta (4 at 2.77 and 2 at 2.81 Å)", "W2": "10 W (6 at 2.71 to 2.77 and 4 at 3.20 to 3.21 Å) and 4 Ta (2 at 2.82 and 2 at 3.18 Å)"}, "lowest_mixture_of_other_formulas": [{"formula": "Ta3W5", "space_group": "P4/mmm", "share_of_atoms": 0.533, "formation_energy_eV_per_atom": -0.118, "structure_is_by_analogy": true}, {"formula": "Ta2W5", "space_group": "R-3m", "share_of_atoms": 0.467, "formation_energy_eV_per_atom": -0.104, "structure_is_from": "Alexandria"}], "energy_above_that_mixture_meV_per_atom": -2}, "notes_on_the_results": {"notes": ["The crystal lies 6 meV per atom above another structure of this formula, one from OQMD in space group I4/mmm. That structure has a formation energy of −0.119 eV per atom and 16.5 Å³ per atom, and is listed with 3 atoms in its primitive cell. On its own mesh of k-points, that structure's gap is zero in r²SCAN.", "No lower state came from starting with parallel spins."]}, "run_times": {"relaxation_and_ground_state": ["The learned potential PET-MAD, first guess at the structure, which DFT may not use (6 atoms): 11 s on 4 vCPUs (AMD EPYC).", "r²SCAN single point, 5 runs (6 atoms): from 5 s (135 k-points, spin-polarised) to 24 s (900 k-points) on 4 vCPUs, summing to 57 s.", "r²SCAN relaxation (6 atoms, 360 k-points, 7 steps): 20 s on 4 vCPUs (AMD EPYC).", "r²SCAN relaxation (6 atoms, 900 k-points, 5 steps): 10 s on 16 vCPUs (AMD EPYC).", "r²SCAN single point with band energies (6 atoms, 450 k-points, bands at 375 k-points): 15 s on 16 vCPUs (Intel Xeon).", "r²SCAN single point with density of states (6 atoms, 288 k-points, 2,304-point k-mesh for the density of states): 23 s on 4 vCPUs (Intel Xeon).", "r²SCAN+SOC single point with density of states (6 atoms, 288 k-points, 2,304-point k-mesh for the density of states): 12 s on 16 vCPUs (AMD EPYC).", "Together these used 17 vCPU-minutes."]}}